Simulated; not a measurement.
{"formula": "C12H16K2N12O16Zn", "space_group": "C2/m", "property": "electric field gradients and quadrupole couplings", "method": {"name": "r²SCAN+rVV10", "program": "dft", "known_error": "In our tests on 74 crystals, 83 quadrupole couplings of various elements lay typically 10% from the measured ones, and within 25% four times in five, though small ones can be far off."}, "notes": ["The gradients are for atoms at rest. Vzz is the tensor's principal value of largest size. A coupling is the size of eQVzz/h, for the isotope's tabulated quadrupole moment Q (Stone, IAEA, INDC(NDS)-0833, 2021). A site's number counts its element's sites in the structure's order.", "Our tests had no ²H, and no ¹⁴N in a molecule. Where water or a CH₃, NH₃ or NH₄ group turns, a measured coupling is an average, and can be far smaller.", "The remaining notes are on the crystal's structure and ground state.", "The gap in r²SCAN+rVV10 is typically 20 to 30% too narrow, by our tests."], "values": {"sites": {"K": {"Vzz_1e21_V_per_m2": -1.31, "asymmetry": 0.43, "isotope": "39K", "quadrupole_coupling_size_MHz": 1.91, "highest_NQR_line_MHz": 0.986}, "Zn": {"Vzz_1e21_V_per_m2": 2.12, "asymmetry": 0.02, "isotope": "67Zn", "quadrupole_coupling_size_MHz": 6.26, "highest_NQR_line_MHz": 1.88}, "C1": {"Vzz_1e21_V_per_m2": 2.58, "asymmetry": 0.55}, "C2": {"Vzz_1e21_V_per_m2": 2.6, "asymmetry": 0.6}, "C3": {"Vzz_1e21_V_per_m2": 2.82, "asymmetry": 0.61}, "C4": {"Vzz_1e21_V_per_m2": 2.68, "asymmetry": 0.71}, "O1": {"Vzz_1e21_V_per_m2": -13.6, "asymmetry": 0.5, "isotope": "17O", "quadrupole_coupling_size_MHz": 8.42, "highest_NQR_line_MHz": 2.42}, "O2": {"Vzz_1e21_V_per_m2": -14.1, "asymmetry": 0.42, "isotope": "17O", "quadrupole_coupling_size_MHz": 8.75, "highest_NQR_line_MHz": 2.54}, "O3": {"Vzz_1e21_V_per_m2": -12.4, "asymmetry": 0.79, "isotope": "17O", "quadrupole_coupling_size_MHz": 7.66, "highest_NQR_line_MHz": 2.1}, "O4": {"Vzz_1e21_V_per_m2": -12.6, "asymmetry": 0.75, "isotope": "17O", "quadrupole_coupling_size_MHz": 7.81, "highest_NQR_line_MHz": 2.15}, "O5": {"Vzz_1e21_V_per_m2": -12.2, "asymmetry": 0.8, "isotope": "17O", "quadrupole_coupling_size_MHz": 7.58, "highest_NQR_line_MHz": 2.07}, "O6": {"Vzz_1e21_V_per_m2": -13.4, "asymmetry": 0.61, "isotope": "17O", "quadrupole_coupling_size_MHz": 8.3, "highest_NQR_line_MHz": 2.34}, "N1": {"Vzz_1e21_V_per_m2": 5.85, "asymmetry": 0.21, "Vzz_axis": "at 30° to its shortest bond (to C)", "isotope": "14N", "quadrupole_coupling_size_MHz": 2.89, "highest_NQR_line_MHz": 2.32}, "N2": {"Vzz_1e21_V_per_m2": 5.95, "asymmetry": 0.62, "Vzz_axis": "along a", "isotope": "14N", "quadrupole_coupling_size_MHz": 2.94, "highest_NQR_line_MHz": 2.66}, "N3": {"Vzz_1e21_V_per_m2": -6.27, "asymmetry": 0.51, "Vzz_axis": "at 89° to the line to its nearest atom, an H", "isotope": "14N", "quadrupole_coupling_size_MHz": 3.1, "highest_NQR_line_MHz": 2.72}, "N4": {"Vzz_1e21_V_per_m2": -6.57, "asymmetry": 0.43, "Vzz_axis": "at 89° to the line to its nearest atom, an H", "isotope": "14N", "quadrupole_coupling_size_MHz": 3.25, "highest_NQR_line_MHz": 2.79}, "H1": {"Vzz_1e21_V_per_m2": 3.37, "asymmetry": 0.11, "isotope": "2H", "quadrupole_coupling_size_MHz": 0.233, "highest_NQR_line_MHz": 0.181}, "H2": {"Vzz_1e21_V_per_m2": 2.6, "asymmetry": 0.22, "isotope": "2H", "quadrupole_coupling_size_MHz": 0.18, "highest_NQR_line_MHz": 0.145}, "H3": {"Vzz_1e21_V_per_m2": 2.52, "asymmetry": 0.21, "isotope": "2H", "quadrupole_coupling_size_MHz": 0.174, "highest_NQR_line_MHz": 0.14}, "H4": {"Vzz_1e21_V_per_m2": 3.32, "asymmetry": 0.11, "isotope": "2H", "quadrupole_coupling_size_MHz": 0.229, "highest_NQR_line_MHz": 0.178}}}, "structure": {"cell": {"a": 11.671, "b": 15.881, "c": 6.767, "beta": 117.34}, "sites": [["K", "4i", 0.3541, 0, 0.1302], ["Zn", "2a", 0, 0, 0], ["C", "4g", 0, 0.3153, 0], ["C", "4h", 0, 0.3179, 0.5], ["C", "8j", 0.1021, 0.1841, 0.5092], ["C", "8j", 0.1042, 0.1808, 0.0151], ["O", "4g", 0, 0.3924, 0], ["O", "4h", 0, 0.3949, 0.5], ["O", "4i", 0.0921, 0, 0.7892], ["O", "4i", 0.1777, 0, 0.2976], ["O", "8j", 0.1983, 0.1474, 0.516], ["O", "8j", 0.2026, 0.1459, 0.0296], ["N", "4g", 0, 0.1376, 0], ["N", "4h", 0, 0.1413, 0.5], ["N", "8j", 0.1011, 0.2709, 0.5109], ["N", "8j", 0.1011, 0.2681, 0.0128], ["H", "8j", 0.0625, 0.0493, 0.6906], ["H", "8j", 0.1787, 0.2996, 0.0134], ["H", "8j", 0.1783, 0.3027, 0.5101], ["H", "8j", 0.1865, 0.0498, 0.3898]], "relaxed_in": "r²SCAN+rVV10", "starting_structure": "a measured one from the Crystallography Open Database"}, "ground_state": {"method": "r²SCAN+rVV10", "program": "dft", "energy_above_hull_meV_per_atom": 0, "magnetic_order": "none"}, "notes_on_the_results": {"notes": ["By Löwdin's projections, N2's p orbital along the axis of Vzz holds 1.12 electrons, and the two across it 1.47 each on average; N3's p orbital along the axis of Vzz holds 1.57 electrons, and the two across it 1.26 each on average; N4's p orbital along the axis of Vzz holds 1.59 electrons, and the two across it 1.26 each on average. These counts move charge from anions to cations, so they compare only between sites with like neighbours, and to about 0.03 electron. In our tests such counts followed large changes of a gradient, but not always those of about 10%."]}, "run_times": {"this_property": ["r²SCAN+rVV10 single point with electric field gradients (59 atoms, 80 k-points): 24 s on 16 vCPUs (AMD EPYC).", "r²SCAN+rVV10 single point (59 atoms, 80 k-points): 36 s on 16 vCPUs (AMD EPYC).", "Together these used 16 vCPU-minutes."]}}